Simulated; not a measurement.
{"formula": "YAlSe3", "space_group": "Pm", "property": "second-order optical susceptibility", "method": {"name": "r²SCAN perturbation theory to third order, for the electrons at low frequency with the ions held, on the structure from r²SCAN+rVV10", "program": "The DFT code, with our own scripts for the figures over directions", "known_error": "In our tests on 17 crystals with gaps over 1.5 eV in r²SCAN, a main entry was typically 15% from the one measured with infrared light and at worst 3 times it, in NaNO₂, and small entries were far rougher."}, "notes": ["The response has local fields but no excitons, and keeps r²SCAN's own gap, which is about 2.0 eV on its k-mesh, though a mesh can miss the band edges.", "d is half of χ⁽²⁾, in Voigt's notation with x along a, y along b and z normal to both. Symmetry, and Kleinman's at low frequency, gives the entries that aren't listed, and all change sign in the inverted crystal.", "A powder's d is Kurtz and Perry's root mean square over orientations, which ignores phase matching. The largest d is a size, without its sign.", "Miller's ratio is the powder's d over the cube of the mean linear susceptibility.", "The remaining notes are on the crystal's structure and ground state.", "The gap in r²SCAN+rVV10 is typically 20 to 30% too narrow, by our tests."], "values": {"powder_d_pm_per_V": 4.42, "largest_d_with_pump_and_harmonic_polarised_alike_pm_per_V": 7.58, "light_polarised_for_that_d": "at θ = 10° from z and φ = 180° from x", "d_pm_per_V": {"d33": 6.87, "d32": 3.54, "d31": -3.17, "d13": -2.58, "d11": 0.79, "d12": 0.2}, "refractive_indices_for_light_polarised": {"at θ = 83° from z and φ = 180° from x": 2.207, "at θ = 7° from z and φ = 0° from x": 2.358, "along b": 2.468}, "miller_ratio_pm_per_V": 0.048}, "structure": {"cell": {"a": 7.256, "b": 3.887, "c": 10.224, "beta": 105.87}, "sites": [["Y", "1a", 0, 0, 0], ["Y", "1a", 0.0009, 0, 0.3758], ["Al", "1b", 0.2121, 0.5, 0.6527], ["Al", "1b", 0.5685, 0.5, 0.0159], ["Se", "1a", 0.3619, 0, 0.5849], ["Se", "1a", 0.6326, 0, 0.1611], ["Se", "1b", 0.127, 0.5, 0.2147], ["Se", "1b", 0.2325, 0.5, 0.8936], ["Se", "1b", 0.7407, 0.5, 0.8547], ["Se", "1b", 0.8812, 0.5, 0.5307]], "relaxed_in": "r²SCAN+rVV10", "starting_structure": "a calculated one from the Alexandria database"}, "ground_state": {"method": "r²SCAN+rVV10", "program": "dft", "energy_above_hull_meV_per_atom": 25, "magnetic_order": "none"}, "run_times": {"this_property": ["r²SCAN DFPT Raman tensors and χ⁽²⁾ with their ground state (10 atoms, 72 k-points, 180-point k-mesh for the density and further k-points of its own for the field's response): 6.5 min on 16 vCPUs (AMD EPYC)."]}}